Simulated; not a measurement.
{"formula": "Rb2TlPaTe4", "space_group": "P2/m", "property": "electric field gradients and quadrupole couplings", "method": {"name": "r²SCAN+rVV10", "program": "dft", "known_error": "In our tests on 74 crystals, 83 quadrupole couplings of various elements lay typically 10% from the measured ones, and within 25% four times in five, though small ones can be far off."}, "notes": ["The gradients are for atoms at rest. Vzz is the tensor's principal value of largest size. A coupling is the size of eQVzz/h, for the isotope's tabulated quadrupole moment Q (Stone, IAEA, INDC(NDS)-0833, 2021). A site's number counts its element's sites in the structure's order.", "Spin–orbit coupling is left out, which can move the gradients at and beside Tl, Pa and Te. In our tests it moved some heavy elements' by next to nothing, and Bi's in Bi₂Se₃ by over half.", "We haven't compared a gradient at Tl with measurement, so the known error doesn't cover it.", "The remaining notes are on the crystal's structure and ground state.", "Few compounds of Pa have been made, so a missing competing phase is likelier than usual.", "The ground state's two gaps alone don't show whether spin–orbit coupling has inverted the bands.", "Without spin–orbit coupling, a narrow gap in r²SCAN+rVV10 of a compound of Sb, Te, Hg or Tl can be too wide as well as too narrow.", "With spin–orbit coupling a gap in r²SCAN+rVV10 is usually too narrow, unless the bands are inverted, so it needn't be nearer the real one than the gap without."], "caution": "Some of these results are doubtful; see the notes after them.", "structure": {"cell": {"a": 8.384, "b": 4.613, "c": 8.562, "beta": 106.89}, "sites": [["Rb", "1a", 0, 0, 0], ["Rb", "1e", 0.5, 0.5, 0], ["Tl", "1f", 0, 0.5, 0.5], ["Pa", "1g", 0.5, 0, 0.5], ["Te", "2m", 0.2735, 0, 0.7039], ["Te", "2n", 0.2911, 0.5, 0.3025]], "relaxed_in": "r²SCAN+rVV10", "starting_structure": "a calculated one from the Alexandria database"}, "values": {"sites": {"Rb1": {"Vzz_1e21_V_per_m2": 2.12, "asymmetry": 0.82, "Vzz_axis": "along b", "isotope": "87Rb", "quadrupole_coupling_size_MHz": 6.83, "highest_NQR_line_MHz": 3.78}, "Rb2": {"Vzz_1e21_V_per_m2": -3.39, "asymmetry": 0.36, "Vzz_axis": "at 44° to its shortest bond (to Te)", "isotope": "87Rb", "quadrupole_coupling_size_MHz": 10.9, "highest_NQR_line_MHz": 5.59}, "Tl": {"Vzz_1e21_V_per_m2": -2.6, "asymmetry": 0.82}, "Pa": {"Vzz_1e21_V_per_m2": null}, "Te1": {"Vzz_1e21_V_per_m2": -6.15, "asymmetry": 0.84}, "Te2": {"Vzz_1e21_V_per_m2": -5.37, "asymmetry": 0.02}}}, "ground_state": {"method": "r²SCAN+rVV10", "program": "dft", "energy_above_hull_meV_per_atom": 1, "magnetic_order": "none"}, "notes_on_the_results": {"notes": ["In 10²¹ V/m², Vzz comes out as −28.5 (asymmetry 0.59) at Pa. That isn't given as a value, since the f shell may be partly filled, and this calculation can't be relied on for which of its orbitals are filled.", "Where the asymmetry is near 1, Vzz's sign and axis say little."]}, "run_times": {"this_property": ["r²SCAN+rVV10 single point with electric field gradients (8 atoms, 120 k-points): 47 s on 4 vCPUs (Intel Xeon)."]}}